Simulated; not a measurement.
{"formula": "BeSiN2", "space_group": "Pna2_1", "property": "the elastic constants, and the bulk, shear and Young's moduli", "method": {"name": "small strains, starting from the crystal as relaxed in revPBE", "program": "our DFT code", "run_in": "revPBE", "as_run": ["Our DFT code strained the relaxed crystal, in revPBE."], "in_general": "The cell is strained slightly along each independent direction, its atoms are relaxed, and the elastic constants are read from the stresses, in the ground state's own method and magnetic order. The moduli are Hill's means for a dense polycrystal at 0 K. They say how a perfect crystal gives at first, and nothing of when it yields or breaks. Our DFT code, VASP or ABINIT gives the forces and stresses, and our own scripts fit the constants to them. Outside our DFT code they also relax the atoms, and they correct VASP's stress for its cutoff."}, "notes": ["Our DFT code strained the relaxed crystal, in revPBE."], "values": {"bulk_modulus_in_GPa": 213, "shear_modulus_in_GPa": 170, "Young's_modulus_in_GPa": 402}, "structure": {"cell": {"a": 5.023, "b": 5.803, "c": 4.723}, "sites": [["Be", "4a", 0.0832, 0.1252, 0], ["Si", "4a", 0.0849, 0.6251, -0.0004], ["N", "4a", 0.0846, 0.1277, 0.3791], ["N", "4a", 0.0792, 0.6225, 0.3744]], "relaxed_in": "revPBE", "starting_structure": "a measured one from the Crystallography Open Database"}, "notes_on_the_results": {"notes": ["Elastic constants in GPa (atoms relaxed under strains of about 1%, x along a and y in the plane of a and b): C₁₁ = 475, C₁₂ = 112, C₁₃ = 73.1, C₂₂ = 442, C₂₃ = 72.6, C₃₃ = 488, C₄₄ = 152, C₅₅ = 144, C₆₆ = 177.", "A polycrystal, by Hill's mean: bulk modulus 213 GPa, shear modulus 170 GPa, Young's modulus 402 GPa, Poisson's ratio 0.19."]}, "run_times": {"this_calculation": ["Our DFT code, revPBE relaxation in a fixed cell for the elastic constants, 6 runs (16 atoms, 150 k-points): from 8 s (5 steps) to 25 s (4 steps) on 16 vCPUs, summing to 73 s."]}}